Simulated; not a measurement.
{"formula": "TmPO4", "space_group": "I4_1/amd", "property": "the elastic constants, and the bulk, shear and Young's moduli", "method": {"name": "small strains, starting from the crystal as relaxed in PBE", "program": "our DFT code", "run_in": "PBE", "as_run": ["Our DFT code strained the relaxed crystal, in PBE."], "by_quantity": ["bulk modulus: PBE, Hill's mean"], "in_general": "The cell is strained slightly along each independent direction, its atoms are relaxed, and the elastic constants are read from the stresses, in the ground state's own method and magnetic order. The moduli are Hill's means for a dense polycrystal at 0 K. They say how a perfect crystal gives at first, and nothing of when it yields or breaks. Our DFT code, VASP or ABINIT gives the forces and stresses, and our own scripts fit the constants to them. Outside our DFT code they also relax the atoms, and they correct VASP's stress for its cutoff.", "caveats": ["Our PAW files hold the 4f electrons of Tm in the core, as those of a trivalent ion, so its 4f moments and levels are left out unless a method treats that shell by name."]}, "notes": ["Our DFT code strained the relaxed crystal, in PBE."], "caution": "Some of these results are doubtful; see the notes after them.", "structure": {"origin_choice": 2, "cell": {"a": 6.887, "c": 5.99}, "sites": [["Tm", "4a", 0, 0.75, 0.125], ["P", "4b", 0, 0.25, 0.375], ["O", "16h", 0, 0.0742, 0.2119]], "relaxed_in": "PBE", "starting_structure": "a measured one from the Crystallography Open Database"}, "values": {"bulk_modulus_in_GPa": 142, "shear_modulus_in_GPa": 68, "Young's_modulus_in_GPa": 175}, "notes_on_the_results": {"notes": ["Elastic constants in GPa (atoms relaxed under strains of about 1%, x along a and y in the plane of a and b): C₁₁ = 259, C₁₂ = 29.0, C₁₃ = 96.7, C₃₃ = 365, C₄₄ = 77.2, C₆₆ = 22.4.", "A polycrystal, by Hill's mean: bulk modulus 142 GPa, shear modulus 67.7 GPa, Young's modulus 175 GPa, Poisson's ratio 0.29. The crystal is so anisotropic that the mean is only a rough guide, since Reuss's and Voigt's bounds put the shear modulus between 55.9 and 79.4 GPa."]}, "run_times": {"this_calculation": ["Our DFT code, PBE relaxation in a fixed cell for the elastic constants, 4 runs (12 atoms, 5×5×5 k-mesh): from 10 s (4 steps) to 24 s (7 steps) on 4 vCPUs (AMD EPYC), summing to 64 s."]}}